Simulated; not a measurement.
{"formula": "SrDy2O4", "space_group": "Pnma", "property": "refractive index and optical absorption", "method": {"name": "r²SCAN by independent particles, moved to HSE06's gap, without excitons, local fields, phonons or spin–orbit coupling", "program": "our DFT code"}, "notes": ["The 4f electrons of Dy are held in the core, so every transition from or to them is missing, and the real crystal can absorb light below these onsets.", "The remaining notes are on the crystal's structure and ground state.", "Dy is calculated as trivalent, with its 4f electrons held in the core, so their moment and levels are left out. Its PAW file is pslibrary's, regenerated with an added f projector that was set by agreement with VASP.", "The gap in r²SCAN is usually too narrow, but the 4f levels that are left out, above all Pr's and Tb's, can really lie inside a wide gap, and make the real one narrower still."], "structure": {"cell": {"a": 10.054, "b": 3.409, "c": 11.91}, "sites": [["Sr", "4c", 0.2479, 0.25, 0.1496], ["Dy", "4c", 0.0765, 0.25, 0.8892], ["Dy", "4c", 0.0782, 0.25, 0.3883], ["O", "4c", 0.0739, 0.25, 0.5778], ["O", "4c", 0.2879, 0.25, 0.8247], ["O", "4c", 0.3738, 0.25, 0.5195], ["O", "4c", 0.4861, 0.25, 0.2836]], "relaxed_in": "r²SCAN", "starting_structure": "a calculated one from the Materials Project"}, "values": {"refractive_index_at_long_wavelengths": 1.92, "electronic_permittivity": 3.68, "refractive_index_at_589_nm": 1.95, "refractive_index_at_589_nm_by_polarisation": {"along a": 1.93, "along b": 1.97, "along c": 1.95}, "birefringence_at_long_wavelengths": 0.036, "birefringence_at_589_nm": 0.039, "abbe_number": 45, "onset_of_direct_absorption_at_1_per_μm_eV": 5.87, "onset_above_band_gap_eV": 0.65, "onset_of_direct_absorption_at_10_per_μm_eV": 6.33, "direct_absorption_at_589_nm_per_μm": 0, "efficiency_of_an_ideal_solar_cell_0.5_μm_thick_by_direct_absorption_percent": 0.0}, "ground_state": {"method": "r²SCAN", "program": "our DFT code", "energy_above_hull_meV_per_atom": 0, "magnetic_order_without_4f_moments": "none"}, "notes_on_the_results": {"notes": ["Every transition is moved up by 1.00 eV, which makes the least direct gap 5.23 eV, as in HSE06. That is also its band gap.", "The transition across r²SCAN's least direct gap, at Γ, is forbidden or nearly so: its Kane energy 2|p|²/m is under 0.01 eV. The first transition at that point whose mean Kane energy is 1 eV or more lies 0.71 eV higher.", "Direct absorption that is under 1 per μm, but can still matter in a thick piece, begins at the least direct gap of 5.23 eV.", "Some polarisation reaches 1 per μm at 5.72 eV, and at 5.94 eV all of them do, a spread of 0.22 eV. By axis, it is first reached at 5.94 eV along a, 5.91 eV along b and 5.72 eV along c.", "Up to 12 eV, the mean ε₂, smoothed, has peaks of 4.9 at 9.9 eV and 4.9 at 10.9 eV.", "The onsets share the error of HSE06's gap. In our tests on crystals other than halides to which it gave 4 to 6 eV, HSE06 missed 14 measured band gaps by 0.4 eV on average, nearly always too narrow, and 28 edges of absorption by as much, either way."], "on_the_method": {"known_error": "We have no test with 4f electrons held in the core, and in our tests on 54 other crystals with direct gaps over 1.2 eV, it missed the refractive index measured below the gap by 3% on average."}}, "run_times": {"this_property": ["Our DFT code, HSE06 single point with band energies (28 atoms, 12 k-points, bands at 5 k-points): 4.2 min on 16 vCPUs (AMD EPYC).", "Our DFT code, r²SCAN single point with independent-particle optics, 2 runs (28 atoms, 48 k-points): 54 s (1 k-point for the optics, 110 empty bands) and 18 min (146 empty bands) on 4 vCPUs (AMD EPYC).", "Together these used 2.4 vCPU-hours."]}}